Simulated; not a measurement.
{"formula": "Pb5Zr2Ti3O15", "space_group": "Pmm2", "property": "point defect", "of": {"defect": "O vacancy", "site": ["O", "2h", 0.5, 0.1039, 0.89]}, "method": {"name": "HSE06 supercell at one k-point, with the atoms held where r²SCAN left them after a search in PBEsol, and corrected for its size", "program": "VASP 6.6.1, with our DFT code for the band gap and the permittivities, and pydefect 0.10.1 for the correction", "known_error": "Seven anion vacancies' levels were 0.5 eV from measured ones on average."}, "notes": ["In such a compound of Pb and Ti, HSE06's gap may be too wide as well as too narrow, and the levels' depths err with it.", "The remaining notes are on the crystal's structure and ground state.", "The gap in r²SCAN is typically 20 to 30% too narrow, by our tests."], "caution": "Some of these results are doubtful; see the notes after them.", "structure": {"cell": {"a": 3.986, "b": 19.749, "c": 4.356}, "sites": [["Pb", "1a", 0, 0, 0], ["Pb", "2g", 0, 0.2096, -0.0001], ["Pb", "2g", 0, 0.4034, -0.0016], ["Zr", "2h", 0.5, 0.1049, 0.4406], ["Ti", "1d", 0.5, 0.5, 0.447], ["Ti", "2h", 0.5, 0.3066, 0.4475], ["O", "1b", 0, 0.5, 0.3573], ["O", "1c", 0.5, 0, 0.3588], ["O", "1d", 0.5, 0.5, 0.8467], ["O", "2g", 0, 0.1051, 0.3404], ["O", "2g", 0, 0.3064, 0.3561], ["O", "2h", 0.5, 0.1039, 0.89], ["O", "2h", 0.5, 0.2108, 0.3495], ["O", "2h", 0.5, 0.3062, 0.8479], ["O", "2h", 0.5, 0.4034, 0.3455]], "relaxed_in": "r²SCAN", "starting_structure": "a calculated one from the Materials Project"}, "values": {"host_band_gap_eV": 3.35, "stable_charges": [2, 0], "further_charges_may_be_stable": true, "transition_levels": [{"charges": "+2/0", "above_valence_band_eV": 2.78, "below_conduction_band_eV": 0.57}]}, "ground_state": {"method": "r²SCAN", "program": "our DFT code", "energy_above_hull_meV_per_atom": 27, "magnetic_order": "none"}, "notes_on_the_results": {"notes": ["Charges from +2 to 0 were calculated, in a supercell of 125 atoms whose images lie 9.1 Å apart. There, at one mean-value k-point, away from Γ, VASP relaxed nine defect structures with PBEsol, and then, with r²SCAN, the best at each charge that the defect held. A relaxation stops, often at its first step in the second functional, once it is predicted to gain under 4 meV more in the first or 8 meV in the second, and that gain is counted. One that runs out of steps may have up to 50 meV left. The size correction (after Kumagai and Oba) uses a static permittivity taken as 19 to over 200 by axis. In our DFT code's perturbation theory with r²SCAN a polar vibration is too near zero in frequency to fix the permittivity, and that vibration is taken as real and very soft. Of three sites it is on the one that is lowest at a charge of +2, by 0.55 and 0.96 eV in PBEsol. Its other charges were started only there, and on another site its levels may differ. Of the nine sites that O has, only three were calculated.", "VASP then ran HSE06 on four of the defect's structures and on the perfect cell, with the atoms held. Those are the states that were stable in r²SCAN or might become so, and the hybrid hasn't tested any other charge. The valence-band top is the perfect cell's highest level, moved by r²SCAN's step from its k-point to the true top, and the gap of 3.4 eV is HSE06's by our DFT code. These values leave out spin–orbit coupling, which narrows the ground state's gap by 0.02 eV.", "As the Fermi level rises through the gap, the defect's charge goes from +2 to 0. (+2/0) lies 2.78 eV above the valence-band top and 0.57 eV below the conduction-band bottom. It takes more than one electron at once (negative U), and there the charge +1 lies 0.31 eV higher. No negative state was found to be stable in the gap.", "Counting from the valence-band top, the study from r²SCAN's energies, in the same gap, has (+2/0) at 2.76 eV.", "At a charge of +2, its nearest Zr (at first 1.96 Å away) moves about 0.6 Å outwards. At a charge of 0, its nearest Zr (at first 1.96 Å away) moves about 0.5 Å outwards.", "No run was made at a negative charge, since the search stops where PBEsol shows no level of the defect's own for more electrons, so such a state isn't ruled out."]}, "run_times": {"this_property": ["Our DFT code, r²SCAN single point (25 atoms, 30 k-points): 12 s on 4 vCPUs (Intel Xeon 6975P-C).", "Our DFT code, HSE06 single point with band energies (25 atoms, 30 k-points, bands at 5 k-points): 3.8 min on 16 vCPUs (AMD EPYC).", "Our DFT code, r²SCAN single point with band energies (25 atoms, 50 k-points, bands at 4 k-points): 40 s on 4 vCPUs (Intel Xeon Platinum 8488C).", "Our DFT code, r²SCAN DFPT Γ-point phonons, permittivity and Born charges with their ground state (25 atoms, 40 k-points, further k-points of its own for the field's response): 2.0 min on 16 vCPUs (AMD EPYC).", "Our DFT code, r²SCAN DFPT Γ-point phonons with their ground state (25 atoms, 180 k-points): 5.2 min on 16 vCPUs (AMD EPYC).", "pydefect, finite-size charge corrections, 17 runs: 5 to 65 s each on 4 vCPUs (AMD EPYC), summing to 4.0 min.", "Its runs, timed or not, include those on the perfect crystal, and the semilocal search for the defect's structures."]}}